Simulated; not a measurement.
{"formula": "BiTaO4", "space_group": "Pnna", "property": "point defect", "of": {"defect": "W on Ta's site"}, "method": {"name": "DD-RSH-CAM supercell at one k-point, with the atoms held where r²SCAN left them after a search in PBEsol, and corrected for its size", "program": "VASP 6.6.1, with our DFT code for the band gap and the permittivities, and pydefect 0.10.1 for the correction", "known_error": "Seventeen donors' levels were 0.19 eV from measured ones on average, but the six deeper than 0.1 eV were 0.4 off and the worst 1.7."}, "notes": ["Charges from +1 to −3 were calculated, in a supercell of 96 atoms whose images lie 11.3 Å apart. There, at one mean-value k-point, away from Γ, VASP relaxed 21 defect structures with PBEsol, and then, with r²SCAN, the best at each charge that the defect held. A relaxation stops, often at its first step in the second functional, once it is predicted to gain under 4 meV more in the first or 8 meV in the second, and that gain is counted. One that runs out of steps may have up to 50 meV left. The size correction (after Kumagai and Oba) uses a static permittivity of 30 to 112 by axis.", "VASP then ran DD-RSH-CAM on five of the defect's structures and on the perfect cell, with the atoms held. Those are the states that were stable in r²SCAN or might become so, with any other spin that lay lowest in PBEsol but that neither of the two could hold, and the hybrid hasn't tested any other charge. The valence-band top is the perfect cell's highest level, moved by r²SCAN's step from its k-point to the true top, and the gap of 5.2 eV is DD-RSH-CAM's by our DFT code. These values leave out spin–orbit coupling, which narrows the ground state's gap by 0.27 eV. DD-RSH-CAM's share of exact exchange falls from 100% at short range to 19% at long range, which is the inverse of the crystal's electronic permittivity, and is half way between at 0.4 Å. Where a band edge is made of d levels whose shell isn't full, DD-RSH-CAM's gap can be far too wide: by 1 to 3 eV in the monoxides from MnO to NiO (Liu et al., 2020, J. Phys.: Condens. Matter 32, 015502). In our tests it is 0.7 eV too wide in TiO₂, whose shell is empty, and in LiCoO₂, whose cobalt has no moment, it is 6.5 eV where HSE06 gives 4.2.", "Where W has a partly filled d or f shell, its levels are less sure, since its structures and spins come from semilocal functionals, and a hybrid too can misplace such a shell.", "Only the nearest neighbours are listed, so longer bonds may be left out.", "The remaining notes are on the crystal's structure and ground state.", "With spin–orbit coupling a gap in r²SCAN is usually too narrow, so it needn't be nearer the real one than the gap without."], "caution": "Some of these results are doubtful; see the notes after them.", "structure": {"cell": {"a": 5.66, "b": 11.801, "c": 4.985}, "sites": [["Bi", "4c", 0.25, 0, 0.2209], ["Ta", "4d", 0.6361, 0.25, 0.25], ["O", "8e", 0.0849, 0.0977, 0.9123], ["O", "8e", 0.1435, 0.6959, 0.0058]], "relaxed_in": "r²SCAN", "starting_structure": "a measured one from the Crystallography Open Database"}, "values": {"host_band_gap_eV": 5.22, "stable_charges": null, "transition_levels": [{"charges": "+1/0", "above_valence_band_eV": 3.74, "below_conduction_band_eV": 1.48}, {"charges": "0/-2", "above_valence_band_eV": null, "below_conduction_band_eV": null}, {"charges": "-2/-3", "above_valence_band_eV": null, "below_conduction_band_eV": null}]}, "ground_state": {"method": "r²SCAN", "program": "our DFT code", "energy_above_hull_meV_per_atom": 0, "magnetic_order": "none"}, "notes_on_the_results": {"notes": ["The study in r²SCAN has these doubts. At a charge of −3, but for the move of the conduction-band bottom to HSE06's, electrons are bound hardly more deeply than in the perfect crystal, if at all, and may lie on the host. So that charge isn't counted. Whether a charge more negative than −1 is stable isn't known, since that turns on an energy that this method can't give. The hybrid ran only on its structures, so a level beside a charge of −3 isn't settled here either.", "At a charge of −1 it was run only without spin, between two states that have spin. So a lower state there may have been missed, and the level that skips it isn't settled.", "As the Fermi level rises through the gap, the defect's charge seems to go from +1 to 0, then −2, then −3. (+1/0) lies 3.74 eV above the valence-band top and 1.48 eV below the conduction-band bottom. (0/−2) isn't settled, and came out 4.44 eV above the valence-band top and 0.78 eV below the conduction-band bottom. It takes more than one electron at once (negative U), and there the charge −1 lies 0.29 eV higher. (−2/−3) isn't settled, and came out 4.56 eV above the valence-band top and 0.66 eV below the conduction-band bottom.", "Counting from the valence-band top, the study from r²SCAN's energies, in HSE06's gap of 4.5 eV, has (+1/0) at 3.58 eV; (0/−1) at 3.79 eV; (−1/−3) at 3.83 eV. That puts (+1/0) 0.87 eV, (0/−1) 0.66 eV and (−1/−3) 0.62 eV below HSE06's conduction-band bottom. Not all of that study's levels are settled.", "At a charge of +1, it has 6 O at 1.82 to 2.04 Å, where Ta had 6 O at 1.89 to 2.10 Å. At a charge of 0, with one unpaired electron and 80% of the atoms' spin on one W, it has 6 O at 1.81 to 2.05 Å, where Ta had 6 O at 1.89 to 2.10 Å. At a charge of −2, with one unpaired electron and 78% of the atoms' spin on one W, it has 6 O at 1.82 to 2.07 Å, where Ta had 6 O at 1.89 to 2.10 Å. At a charge of −3, it has 6 O at 1.80 to 2.04 Å, where Ta had 6 O at 1.89 to 2.10 Å.", "At a charge of −3, DD-RSH-CAM leaves a force of 1.0 eV/Å, net of any in the perfect cell, on an atom, so that state might gain up to some tenths of an eV by relaxing.", "The remaining notes are on the crystal's structure and ground state.", "Without spin–orbit coupling, a wide gap in r²SCAN of an oxide of Bi is typically within about 10% of the measured edge of absorption."]}, "run_times": {"this_property": ["Our DFT code, r²SCAN DFPT permittivity and Born charges with their ground state (24 atoms, 24 k-points, further k-points of its own for the field's response): 31 s on 16 vCPUs (AMD EPYC).", "Our DFT code, RPA@r²SCAN dielectric matrix at one q-point with its ground state (24 atoms, 2 k-points, 1,389 empty bands, 150 eV screening cutoff): 46 s on 16 vCPUs (AMD EPYC).", "Our DFT code, DD-RSH-CAM single point (24 atoms, 18 k-points): 67 s on 16 vCPUs (AMD EPYC).", "Our DFT code, DD-RSH-CAM's screened stand-in single point with band energies (24 atoms, 18 k-points, bands at 3 k-points): 1.9 min on 16 vCPUs (AMD EPYC).", "Our DFT code, r²SCAN single point (24 atoms, 24 k-points): 12 s on 4 vCPUs (AMD EPYC).", "Our DFT code, HSE06 single point with band energies (24 atoms, 18 k-points, bands at 3 k-points): 68 s on 16 vCPUs (AMD EPYC).", "Our DFT code, r²SCAN single point with band energies (24 atoms, 64 k-points, bands at 4 k-points): 22 s on 4 vCPUs (AMD EPYC).", "Our DFT code, r²SCAN DFPT Γ-point phonons, permittivity and Born charges with their ground state (24 atoms, 24 k-points, further k-points of its own for the field's response): 68 s on 16 vCPUs (AMD EPYC).", "Our DFT code, r²SCAN DFPT Γ-point phonons with their ground state (24 atoms, 120 k-points): 2.3 min on 16 vCPUs (AMD EPYC).", "pydefect, finite-size charge corrections, 27 runs: 2 to 3 s each on 4 vCPUs, summing to 70 s.", "Its runs, timed or not, include those on the perfect crystal, and the semilocal search for the defect's structures."]}}